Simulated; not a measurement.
{"formula": "ZnNiVO4", "space_group": "C222_1", "property": "electric field gradients and quadrupole couplings", "method": {"name": "r²SCAN+U (U = 2.4 eV on Ni and 1 eV on V)", "program": "our DFT code", "known_error": "In our tests on 74 crystals, none a known magnet or with a U, 83 quadrupole couplings lay typically 10% from the measured ones, but small ones can be far off, and in four salts with nearly degenerate d orbitals Fe's Mössbauer splittings were mostly 1.6 to 3 times too large."}, "notes": ["The gradients are for atoms at rest. Vzz is the tensor's principal value of largest size. A coupling is the size of eQVzz/h, for the isotope's tabulated quadrupole moment Q (Stone, IAEA, INDC(NDS)-0833, 2021). A site's number counts its element's sites in the structure's order.", "The gradient at Ni is less sure than the known error says. In our repeats of gradients over 0.3 × 10²¹ V/m² that passed our other checks, our DFT code's and VASP's sizes differed by over a quarter at 17 of 48 sites of Ni and 12 of 44 of Ir, against 4% of all others.", "The gradients are those of the magnetic state, whose order, uneven filling of the orbitals or slight distortion can give a site a gradient or an asymmetry that the structure's symmetry forbids. Where it makes a site's atoms differ, the largest is given. An NQR line leaves out the hyperfine field of that order, which would split it.", "The remaining notes are on the crystal's structure and ground state.", "In our tests on oxides, the gap in r²SCAN with a U missed measured ones by 0.5 eV on average, and was about as often too wide as too narrow.", "r²SCAN+U can choose the wrong magnetic order, or give one to a crystal that really has none."], "caution": "The crystal's structure or ground state is in some doubt; see the notes after the results.", "values": {"sites": {"Zn1": {"Vzz_1e21_V_per_m2": -2.35, "asymmetry": 0.62, "isotope": "67Zn", "quadrupole_coupling_size_MHz": 6.94, "highest_NQR_line_MHz": 1.95}, "Zn2": {"Vzz_1e21_V_per_m2": 0.85, "asymmetry": 0.1, "isotope": "67Zn", "quadrupole_coupling_size_MHz": 2.52, "highest_NQR_line_MHz": 0.753}, "Ni": {"Vzz_1e21_V_per_m2": -1.04, "asymmetry": 0.41, "isotope": "61Ni", "quadrupole_coupling_size_MHz": 4.07, "highest_NQR_line_MHz": 2.09}, "V": {"Vzz_1e21_V_per_m2": 7.67, "asymmetry": 0.78, "Vzz_axis": "at 28° to its shortest bond (to O)", "isotope": "51V", "quadrupole_coupling_size_MHz": 9.64, "highest_NQR_line_MHz": 1.93}, "O1": {"Vzz_1e21_V_per_m2": 2.23, "asymmetry": 0.15, "isotope": "17O", "quadrupole_coupling_size_MHz": 1.38, "highest_NQR_line_MHz": 0.412}, "O2": {"Vzz_1e21_V_per_m2": 2.15, "asymmetry": 0.4, "isotope": "17O", "quadrupole_coupling_size_MHz": 1.33, "highest_NQR_line_MHz": 0.387}, "O3": {"Vzz_1e21_V_per_m2": 1.63, "asymmetry": 0.77, "isotope": "17O", "quadrupole_coupling_size_MHz": 1.01, "highest_NQR_line_MHz": 0.278}, "O4": {"Vzz_1e21_V_per_m2": 2.12, "asymmetry": 0.51, "isotope": "17O", "quadrupole_coupling_size_MHz": 1.31, "highest_NQR_line_MHz": 0.375}}}, "structure": {"cell": {"a": 8.218, "b": 8.427, "c": 8.386}, "sites": [["Zn", "4a", 0.2495, 0, 0], ["Zn", "4b", 0, 0.2509, 0.25], ["Ni", "8c", 0.1263, 0.1264, 0.626], ["V", "8c", 0.1287, 0.3704, 0.8773], ["O", "8c", 0.1083, 0.3722, 0.6398], ["O", "8c", 0.122, 0.1441, 0.8691], ["O", "8c", 0.121, 0.3893, 0.1067], ["O", "8c", 0.1475, 0.1172, 0.3753]], "relaxed_in": "r²SCAN+U (U = 2.4 eV on Ni and 1 eV on V)", "starting_structure": "a guess, made by putting other elements into another crystal's structure, and relaxing or resizing it with learned potentials"}, "ground_state": {"method": "r²SCAN+U", "program": "our DFT code", "energy_above_hull_meV_per_atom": 0, "magnetic_order": "antiferromagnetic"}, "notes_on_the_results": {"notes": ["By Löwdin's projections, V's d orbitals hold 3.14 electrons, and dxy + dx²−y² − (dxz + dyz)/2 − dz² is +0.60, with z along the axis of Vzz. These counts move charge from anions to cations, so they compare only between sites with like neighbours, and to about 0.03 electron. A positive imbalance makes Vzz more positive, but uneven p orbitals, which aren't counted, often outweigh it.", "The remaining notes are on the crystal's structure and ground state.", "The electrons with a U may settle in several states, and this is the lowest that a search found in this cell."]}, "run_times": {"this_property": ["Our DFT code, r²SCAN+U single point with electric field gradients (56 atoms, 96 k-points, spin-polarised): 3.0 min on 16 vCPUs (AMD EPYC).", "Our DFT code, r²SCAN+U single point (56 atoms, 96 k-points, spin-polarised): 3.4 min on 16 vCPUs (AMD EPYC).", "Together these used 1.7 vCPU-hours."]}}